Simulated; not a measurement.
{"formula": "C7H4N2O2S2", "space_group": "P2_1/c", "property": "electric field gradients and quadrupole couplings", "method": {"name": "r²SCAN+rVV10", "program": "dft", "known_error": "In our tests on 74 crystals, 83 quadrupole couplings of various elements lay typically 10% from the measured ones, and within 25% four times in five, though small ones can be far off."}, "notes": ["The gradients are for atoms at rest. Vzz is the tensor's principal value of largest size. A coupling is the size of eQVzz/h, for the isotope's tabulated quadrupole moment Q (Stone, IAEA, INDC(NDS)-0833, 2021). A site's number counts its element's sites in the structure's order.", "Our tests had no ²H, and no ¹⁴N in a molecule. Where water or a CH₃, NH₃ or NH₄ group turns, a measured coupling is an average, and can be far smaller.", "The remaining notes are on the crystal's structure and ground state.", "In a crystal of molecules, the gap in r²SCAN+rVV10 was typically 35 to 45% narrower than by G₀W₀ in our tests."], "caution": "Some of these results are doubtful; see the notes after them.", "structure": {"cell": {"a": 3.806, "b": 25.728, "c": 8.79, "beta": 113.51}, "sites": [["C", "4e", 0.129, 0.168, 0.3615], ["C", "4e", 0.1113, 0.1215, 0.4398], ["C", "4e", 0.1388, 0.583, 0.1497], ["C", "4e", 0.1849, 0.0764, 0.9184], ["C", "4e", 0.0993, 0.6788, 0.3038], ["C", "4e", 0.3665, 0.5925, 0.3162], ["C", "4e", 0.3504, 0.6401, 0.3923], ["H", "4e", 0.1578, 0.5466, 0.0921], ["H", "4e", 0.0813, 0.7159, 0.358], ["H", "4e", 0.2989, 0.1156, 0.5685], ["H", "4e", 0.3103, 0.0233, 0.1124], ["O", "4e", 0.4354, 0.2467, 0.3841], ["O", "4e", 0.3887, 0.6974, 0.8979], ["N", "4e", 0.4093, 0.2068, 0.4562], ["N", "4e", 0.3756, 0.0589, 0.0752], ["S", "4e", 0.1332, 0.5427, 0.7372], ["S", "4e", 0.3236, 0.1399, 0.901]], "relaxed_in": "r²SCAN+rVV10", "starting_structure": "a measured one from the Crystallography Open Database"}, "values": {"sites": {"C1": {"Vzz_1e21_V_per_m2": -2.67, "asymmetry": 0.91}, "C2": {"Vzz_1e21_V_per_m2": 3.36, "asymmetry": 0.32}, "C3": {"Vzz_1e21_V_per_m2": 2.18, "asymmetry": 0.41}, "C4": {"Vzz_1e21_V_per_m2": -1.89, "asymmetry": 0.94}, "C5": {"Vzz_1e21_V_per_m2": 3.13, "asymmetry": 0.47}, "C6": {"Vzz_1e21_V_per_m2": -2.69, "asymmetry": 0.28}, "C7": {"Vzz_1e21_V_per_m2": -2.09, "asymmetry": 0.15}, "H1": {"Vzz_1e21_V_per_m2": 2.89, "asymmetry": 0.07, "isotope": "2H", "quadrupole_coupling_size_MHz": 0.2, "highest_NQR_line_MHz": 0.153}, "H2": {"Vzz_1e21_V_per_m2": 2.79, "asymmetry": 0.04, "isotope": "2H", "quadrupole_coupling_size_MHz": 0.193, "highest_NQR_line_MHz": 0.147}, "H3": {"Vzz_1e21_V_per_m2": 2.82, "asymmetry": 0.04, "isotope": "2H", "quadrupole_coupling_size_MHz": 0.195, "highest_NQR_line_MHz": 0.148}, "H4": {"Vzz_1e21_V_per_m2": 2.74, "asymmetry": 0.19, "isotope": "2H", "quadrupole_coupling_size_MHz": 0.189, "highest_NQR_line_MHz": 0.151}, "O1": {"Vzz_1e21_V_per_m2": -21.8, "asymmetry": 0.71, "isotope": "17O", "quadrupole_coupling_size_MHz": 13.5, "highest_NQR_line_MHz": 3.75}, "O2": {"Vzz_1e21_V_per_m2": -22.1, "asymmetry": 0.67, "isotope": "17O", "quadrupole_coupling_size_MHz": 13.7, "highest_NQR_line_MHz": 3.83}, "N1": {"Vzz_1e21_V_per_m2": -2.27, "asymmetry": 0.08, "Vzz_axis": "at 61° to its shortest bond (to O)", "isotope": "14N", "quadrupole_coupling_size_MHz": 1.12, "highest_NQR_line_MHz": 0.866}, "N2": {"Vzz_1e21_V_per_m2": -5.33, "asymmetry": 0.49, "Vzz_axis": "at 89° to the line to its nearest atom, an H", "isotope": "14N", "quadrupole_coupling_size_MHz": 2.63, "highest_NQR_line_MHz": 2.3}, "S1": {"Vzz_1e21_V_per_m2": 19.7, "asymmetry": 0.71, "isotope": "33S", "quadrupole_coupling_size_MHz": 33.0, "highest_NQR_line_MHz": 17.8}, "S2": {"Vzz_1e21_V_per_m2": 18.8, "asymmetry": 0.78, "isotope": "33S", "quadrupole_coupling_size_MHz": 31.5, "highest_NQR_line_MHz": 17.2}}}, "ground_state": {"method": "r²SCAN+rVV10", "program": "dft", "energy_above_hull_meV_per_atom": 376, "magnetic_order": "none"}, "notes_on_the_results": {"notes": ["By Löwdin's projections, N1's p orbital along the axis of Vzz holds 1.13 electrons, and the two across it 1.06 each on average; N2's p orbital along the axis of Vzz holds 1.50 electrons, and the two across it 1.24 each on average. These counts move charge from anions to cations, so they compare only between sites with like neighbours, and to about 0.03 electron. In our tests such counts followed large changes of a gradient, but not always those of about 10%.", "Where the asymmetry is near 1, Vzz's sign and axis say little.", "The remaining notes are on the crystal's structure and ground state.", "The crystal's relaxation moved far from the starting structure."]}, "run_times": {"this_property": ["r²SCAN+rVV10 single point with electric field gradients (68 atoms, 48 k-points): 63 s on 16 vCPUs (Intel Xeon).", "r²SCAN+rVV10 single point (68 atoms, 48 k-points): 98 s on 16 vCPUs (Intel Xeon).", "Together these used 43 vCPU-minutes."]}}